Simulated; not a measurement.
{"material": "Mo(110) on NiGe(011) (MnP structure)", "family": "metal films on ceramics with which they would react", "design": {"metal": "Mo(110)", "substrate": "NiGe(011)"}, "interface": "Mo(110) on NiGe(011) (MnP structure)", "metal_structure": "bcc", "model": "A clean film on a clean face, at 0 K. It is strained to a common cell with at least six of its atoms to a layer, and never to a smaller one or a multiple of that, even where the two lattices match, so it usually meets the face at many different sites. The work of adhesion is the work to part them, or twice the metal's surface energy if that is less. The contact angle follows from it by the Young–Dupré equation.", "method": "r²SCAN+rVV10 with PAW at 450 eV, in the DFT code. The learned potential PET-MAD searched for the face's reconstruction and the film's placing, and DFT relaxed the lowest that it found, with the ceramic's lower half held and the film's outer layers rigid. There is no dipole correction. Each material's crystal and surface energy, and an insulator's band edges, were calculated once beforehand, and aren't among this design's timed runs.", "check_against_measurements": {"summary": "This method failed its check. On 45 pairs that would react, changes in the work of adhesion were 1.3 J/m² from those of liquid drops, mostly read at second hand, where 0.45 was allowed and predicting none gives 0.94. Under half of the large changes had the right sign. The drops' works were divided by 0.78, for temperature. A real drop lies on the products of its reaction, while this film lies on the unreacted crystal. The angle was not scored, and the height and any barrier are unchecked.", "properties": {}}, "work_of_adhesion_J_per_m2": 3.42, "work_to_part_J_per_m2": 3.42, "work_to_part_before_sides_relax_J_per_m2": 4.11, "work_to_part_by_PET_MAD_J_per_m2": 2.81, "given_back_as_sides_relax_J_per_m2": {"film": 0.24, "ceramic": 0.45}, "contact_angle_degrees": 89, "metal_surface_energy_J_per_m2": 3.37, "ceramic_surface_energy_mean_of_both_faces_J_per_m2": 1.6, "first_layer_above_highest_ceramic_atom_angstrom": 1.93, "first_layer_to_nearest_ceramic_atom": {"Mo–Ge": {"least_angstrom": 2.43, "mean_angstrom": 2.65, "film_atoms": 15, "film_atoms_near_the_least": 12, "near_means_within_angstrom": 0.35}, "Mo–Ni": {"least_angstrom": 2.65, "mean_angstrom": 2.85, "film_atoms": 15, "film_atoms_near_the_least": 13, "near_means_within_angstrom": 0.35}}, "in_the_top_angstrom_of_a_cell_of_the_bare_face": "2 Ge and 2 Ni", "area_angstrom2": 106.9, "film_principal_strains": [0.0353, -0.0145], "angle_as_laid_between_film_shortest_in_plane_bond_and_face_shortest_repeat_degrees": 28.5, "k_mesh": [5, 2, 1], "crystals": ["NiGe is indexed in Pnma, with a = 5.301 Å, b = 3.433 Å, c = 5.782 Å, as DFT relaxed it. It started from the Crystallography Open Database's entry 9008935, which PET-MAD relaxed first."], "structure_relaxed_by_PET_MAD": {"cell_angstrom": [[5.301, 0.0, 0.0], [0.0, 20.173, 0.0], [0.0, 0.0, 27.228]], "elements": ["Ge", "Ge", "Ge", "Ge", "Ge", "Ge", "Ni", "Ni", "Ni", "Ni", "Ni", "Ni", "Ni", "Ni", "Ni", "Ni", "Ni", "Ni", "Ge", "Ge", "Ge", "Ge", "Ge", "Ge", "Ge", "Ge", "Ge", "Ge", "Ge", "Ge", "Ni", "Ni", "Ni", "Ni", "Ni", "Ni", "Ni", "Ni", "Ni", "Ni", "Ni", "Ni", "Ge", "Ge", "Ge", "Ge", "Ge", "Ge", "Ge", "Ge", "Ge", "Ge", "Ge", "Ge", "Ni", "Ni", "Ni", "Ni", "Ni", "Ni", "Ni", "Ni", "Ni", "Ni", "Ni", "Ni", "Ge", "Ge", "Ge", "Ge", "Ge", "Ge", "Mo", "Mo", "Mo", "Mo", "Mo", "Mo", "Mo", "Mo", "Mo", "Mo", "Mo", "Mo", "Mo", "Mo", "Mo", "Mo", "Mo", "Mo", "Mo", "Mo", "Mo", "Mo", "Mo", "Mo", "Mo", "Mo", "Mo", "Mo", "Mo", "Mo", "Mo", "Mo", "Mo", "Mo", "Mo", "Mo", "Mo", "Mo", "Mo", "Mo", "Mo", "Mo", "Mo", "Mo", "Mo", "Mo", "Mo", "Mo", "Mo", "Mo", "Mo", "Mo", "Mo", "Mo", "Mo", "Mo", "Mo", "Mo", "Mo", "Mo"], "positions_angstrom": [[4.358, 6.198, 5.501], [4.358, 12.922, 5.501], [4.358, 19.646, 5.501], [3.594, 2.836, 5.5], [3.594, 9.56, 5.5], [3.594, 16.284, 5.5], [5.272, 1.479, 6.398], [5.272, 8.204, 6.398], [5.272, 14.928, 6.398], [2.68, 4.841, 6.398], [2.68, 11.566, 6.398], [2.68, 18.29, 6.398], [5.226, 4.187, 6.594], [5.226, 10.911, 6.594], [5.226, 17.635, 6.594], [2.724, 0.824, 6.593], [2.724, 7.549, 6.593], [2.724, 14.273, 6.593], [1.0, 6.178, 7.316], [1.0, 12.902, 7.316], [1.0, 19.626, 7.316], [1.65, 2.815, 7.316], [1.65, 9.54, 7.316], [1.65, 16.264, 7.316], [4.265, 1.02, 8.42], [4.265, 7.744, 8.42], [4.265, 14.469, 8.42], [3.685, 4.382, 8.421], [3.685, 11.106, 8.421], [3.685, 17.831, 8.421], [0.029, 2.991, 9.187], [0.029, 9.715, 9.187], [0.029, 16.44, 9.187], [2.622, 6.353, 9.187], [2.622, 13.078, 9.187], [2.622, 19.802, 9.187], [5.272, 5.844, 9.52], [5.293, 12.516, 9.546], [5.298, 19.229, 9.435], [2.658, 2.419, 9.522], [2.659, 9.192, 9.479], [2.66, 15.886, 9.509], [0.988, 0.985, 10.369], [1.106, 7.767, 10.413], [1.037, 14.488, 10.36], [1.619, 4.408, 10.227], [1.574, 11.091, 10.494], [1.595, 17.848, 10.386], [4.374, 2.615, 11.299], [4.099, 9.433, 11.413], [4.244, 16.297, 11.344], [3.643, 6.142, 11.358], [3.652, 12.833, 11.34], [3.856, 19.473, 11.342], [0.026, 4.634, 12.009], [-0.05, 11.49, 12.383], [-0.28, 18.284, 13.022], [2.655, 1.26, 11.992], [2.734, 7.986, 12.812], [2.627, 14.901, 12.267], [-0.121, 0.815, 12.693], [0.003, 7.349, 12.417], [-0.142, 14.221, 12.484], [2.815, 4.038, 12.183], [2.671, 10.841, 12.749], [2.625, 17.565, 12.518], [1.215, 2.744, 13.104], [0.745, 9.452, 13.163], [0.844, 16.198, 13.066], [1.644, 5.812, 13.132], [1.699, 12.969, 13.066], [1.788, 19.609, 13.175], [7.89, 3.971, 15.104], [5.275, 2.524, 15.217], [8.221, 1.287, 14.963], [7.682, 6.674, 15.306], [5.055, 5.263, 15.008], [7.388, 9.25, 15.24], [4.781, 7.892, 15.072], [6.879, 11.808, 15.223], [4.427, 10.577, 15.053], [6.558, 14.618, 15.075], [9.35, 13.215, 14.874], [6.255, 17.455, 15.218], [9.065, 16.041, 14.824], [5.672, 20.067, 15.219], [8.657, 18.7, 15.091], [9.28, 3.239, 17.295], [6.836, 1.91, 17.256], [4.33, 0.53, 17.307], [9.021, 5.918, 17.306], [6.484, 4.578, 17.241], [8.694, 8.629, 17.347], [6.162, 7.245, 17.296], [8.32, 11.311, 17.296], [5.807, 9.914, 17.316], [7.961, 13.982, 17.193], [5.436, 12.635, 17.232], [7.626, 16.659, 17.242], [5.106, 15.31, 17.175], [7.231, 19.412, 17.304], [4.739, 17.99, 17.291], [7.931, 3.896, 19.505], [5.458, 2.552, 19.505], [8.285, 1.207, 19.505], [7.578, 6.586, 19.505], [5.104, 5.241, 19.505], [7.225, 9.276, 19.505], [4.751, 7.931, 19.505], [6.871, 11.966, 19.505], [4.398, 10.621, 19.505], [6.518, 14.655, 19.505], [9.345, 13.31, 19.505], [6.164, 17.345, 19.505], [8.992, 16.0, 19.505], [5.811, 20.035, 19.505], [8.638, 18.69, 19.505], [9.345, 3.224, 21.728], [6.871, 1.879, 21.728], [4.397, 0.534, 21.728], [8.992, 5.914, 21.728], [6.518, 4.569, 21.728], [8.638, 8.603, 21.728], [6.164, 7.258, 21.728], [8.285, 11.293, 21.728], [5.811, 9.948, 21.728], [7.931, 13.983, 21.728], [5.458, 12.638, 21.728], [7.578, 16.673, 21.728], [5.104, 15.328, 21.728], [7.224, 19.362, 21.728], [4.751, 18.018, 21.728]]}, "structure_relaxed_by_DFT": {"cell_angstrom": [[5.301, 0.0, 0.0], [0.0, 20.173, 0.0], [0.0, 0.0, 27.228]], "elements": ["Ge", "Ge", "Ge", "Ge", "Ge", "Ge", "Ni", "Ni", "Ni", "Ni", "Ni", "Ni", "Ni", "Ni", "Ni", "Ni", "Ni", "Ni", "Ge", "Ge", "Ge", "Ge", "Ge", "Ge", "Ge", "Ge", "Ge", "Ge", "Ge", "Ge", "Ni", "Ni", "Ni", "Ni", "Ni", "Ni", "Ni", "Ni", "Ni", "Ni", "Ni", "Ni", "Ge", "Ge", "Ge", "Ge", "Ge", "Ge", "Ge", "Ge", "Ge", "Ge", "Ge", "Ge", "Ni", "Ni", "Ni", "Ni", "Ni", "Ni", "Ni", "Ni", "Ni", "Ni", "Ni", "Ni", "Ge", "Ge", "Ge", "Ge", "Ge", "Ge", "Mo", "Mo", "Mo", "Mo", "Mo", "Mo", "Mo", "Mo", "Mo", "Mo", "Mo", "Mo", "Mo", "Mo", "Mo", "Mo", "Mo", "Mo", "Mo", "Mo", "Mo", "Mo", "Mo", "Mo", "Mo", "Mo", "Mo", "Mo", "Mo", "Mo", "Mo", "Mo", "Mo", "Mo", "Mo", "Mo", "Mo", "Mo", "Mo", "Mo", "Mo", "Mo", "Mo", "Mo", "Mo", "Mo", "Mo", "Mo", "Mo", "Mo", "Mo", "Mo", "Mo", "Mo", "Mo", "Mo", "Mo", "Mo", "Mo", "Mo"], "positions_angstrom": [[4.358, 6.198, 5.501], [4.358, 12.922, 5.501], [4.358, 19.646, 5.501], [3.594, 2.836, 5.5], [3.594, 9.56, 5.5], [3.594, 16.284, 5.5], [5.272, 1.479, 6.398], [5.272, 8.204, 6.398], [5.272, 14.928, 6.398], [2.68, 4.841, 6.398], [2.68, 11.566, 6.398], [2.68, 18.29, 6.398], [5.226, 4.187, 6.594], [5.226, 10.911, 6.594], [5.226, 17.635, 6.594], [2.724, 0.824, 6.593], [2.724, 7.549, 6.593], [2.724, 14.273, 6.593], [1.0, 6.178, 7.316], [1.0, 12.902, 7.316], [1.0, 19.626, 7.316], [1.65, 2.815, 7.316], [1.65, 9.54, 7.316], [1.65, 16.264, 7.316], [4.265, 1.02, 8.42], [4.265, 7.744, 8.42], [4.265, 14.469, 8.42], [3.685, 4.382, 8.421], [3.685, 11.106, 8.421], [3.685, 17.831, 8.421], [0.029, 2.991, 9.187], [0.029, 9.715, 9.187], [0.029, 16.44, 9.187], [2.622, 6.353, 9.187], [2.622, 13.078, 9.187], [2.622, 19.802, 9.187], [5.27, 5.838, 9.522], [5.282, 12.511, 9.534], [5.301, 19.222, 9.42], [2.665, 2.413, 9.513], [2.652, 9.18, 9.484], [2.662, 15.88, 9.514], [1.004, 0.983, 10.358], [1.092, 7.761, 10.425], [1.023, 14.484, 10.357], [1.62, 4.404, 10.22], [1.576, 11.103, 10.471], [1.606, 17.841, 10.375], [4.403, 2.576, 11.292], [4.11, 9.412, 11.405], [4.27, 16.263, 11.334], [3.636, 6.098, 11.359], [3.652, 12.81, 11.335], [3.838, 19.46, 11.335], [0.012, 4.592, 12.028], [-0.076, 11.486, 12.402], [-0.241, 18.246, 12.927], [2.68, 1.253, 11.994], [2.682, 7.963, 12.702], [2.662, 14.869, 12.265], [-0.101, 0.769, 12.658], [-0.019, 7.278, 12.449], [-0.153, 14.208, 12.495], [2.823, 3.972, 12.153], [2.65, 10.795, 12.704], [2.667, 17.509, 12.506], [1.239, 2.703, 13.092], [0.712, 9.421, 13.119], [0.874, 16.172, 13.028], [1.663, 5.763, 13.065], [1.7, 12.95, 13.018], [1.812, 19.563, 13.121], [7.911, 3.961, 15.047], [5.254, 2.549, 15.152], [8.23, 1.242, 14.925], [7.652, 6.646, 15.219], [5.037, 5.276, 14.967], [7.398, 9.251, 15.155], [4.746, 7.903, 15.018], [6.886, 11.823, 15.164], [4.43, 10.61, 15.014], [6.545, 14.611, 15.051], [9.378, 13.262, 14.878], [6.238, 17.436, 15.16], [9.047, 16.015, 14.805], [5.677, 20.04, 15.136], [8.671, 18.671, 15.035], [9.268, 3.241, 17.237], [6.819, 1.89, 17.208], [4.338, 0.535, 17.247], [9.018, 5.921, 17.242], [6.475, 4.572, 17.21], [8.684, 8.622, 17.287], [6.175, 7.267, 17.245], [8.321, 11.291, 17.244], [5.821, 9.93, 17.255], [7.975, 13.983, 17.17], [5.445, 12.636, 17.209], [7.629, 16.663, 17.207], [5.11, 15.307, 17.161], [7.222, 19.391, 17.246], [4.742, 18.006, 17.233], [7.931, 3.901, 19.423], [5.457, 2.556, 19.423], [8.284, 1.211, 19.423], [7.578, 6.591, 19.423], [5.104, 5.246, 19.423], [7.224, 9.28, 19.423], [4.751, 7.936, 19.423], [6.871, 11.97, 19.423], [4.397, 10.625, 19.423], [6.518, 14.66, 19.423], [9.345, 13.315, 19.423], [6.164, 17.35, 19.423], [8.991, 16.005, 19.423], [5.811, 20.039, 19.423], [8.638, 18.694, 19.423], [9.345, 3.228, 21.646], [6.871, 1.884, 21.646], [4.397, 0.539, 21.646], [8.991, 5.918, 21.646], [6.518, 4.573, 21.646], [8.638, 8.608, 21.646], [6.164, 7.263, 21.646], [8.284, 11.298, 21.646], [5.811, 9.953, 21.646], [7.931, 13.987, 21.646], [5.457, 12.642, 21.646], [7.578, 16.677, 21.646], [5.104, 15.332, 21.646], [7.224, 19.367, 21.646], [4.751, 18.022, 21.646]]}, "notes_on_the_results": {"warnings": ["The ceramic itself would cleave for less than the work of adhesion, at 3.20 J/m².", "By PET-MAD's energies of known phases, these two would react, by 0.04 eV an atom. This is their contact before any new phase has grown."]}, "run_times": ["search of a film's placings with PET-MAD (132 atoms): 146 s on 16 vCPUs (AMD EPYC).", "r²SCAN+rVV10 relaxation of a slab, 5 runs (60 to 132 atoms): 55 to 981 s each on 16 vCPUs (AMD EPYC, Intel Xeon)."]}